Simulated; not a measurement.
{"formula": "BAs", "space_group": "F-43m", "property": "the elastic constants, and the bulk, shear and Young's moduli, in a hybrid", "method": {"name": "small strains in a hybrid, starting from the crystal as relaxed in HSEsol", "program": "dft", "run_in": "HSEsol", "as_run": ["The DFT code strained the relaxed crystal in HSEsol. Its stresses are corrected for a coarse k-mesh by runs of r²SCAN."], "in_general": "The crystal is strained slightly along each independent direction, in the hybrid that relaxed it and its own magnetic order. Each cell's atoms are relaxed on a coarse k-mesh, and r²SCAN's change of stress on a fine one corrects for that, except in a magnetic or correlated insulator, or where a strain nearly closes r²SCAN's gap. The moduli are Hill's means at 0 K. The DFT code relaxes the crystal and each strained cell's atoms, and gives the stresses. Our own scripts combine them and fit the constants."}, "notes": ["The DFT code strained the relaxed crystal in HSEsol. Its stresses are corrected for a coarse k-mesh by runs of r²SCAN."], "values": {"bulk_modulus_in_GPa": 151, "shear_modulus_in_GPa": 141, "Young's_modulus_in_GPa": 324}, "structure": {"cell": {"a": 4.747}, "sites": [["B", "4a", 0, 0, 0], ["As", "4c", 0.25, 0.25, 0.25]], "relaxed_in": "HSEsol", "starting_structure": "a measured one from the Crystallography Open Database"}, "notes_on_the_results": {"notes": ["Elastic constants in GPa (atoms relaxed under strains of about 1%): C₁₁ = 302, C₁₂ = 75.5, C₄₄ = 164.", "A polycrystal, by Hill's mean: bulk modulus 151 GPa, shear modulus 141 GPa, Young's modulus 324 GPa, Poisson's ratio 0.14.", "Held at the hybrid's lattice and not its own, and with its atoms relaxed, r²SCAN gives a bulk modulus of 155 GPa and a shear modulus of 142 GPa."]}, "run_times": {"this_calculation": ["r²SCAN relaxation in a fixed cell for the elastic constants, 3 runs (2 atoms, 9×9×9 k-mesh): from 1 s (1 step) to 10 s (3 steps) on 4 vCPUs, summing to 15 s.", "HSEsol relaxation in a fixed cell for the elastic constants, 2 runs (2 atoms, 6×6×6 k-mesh, 2 steps): 7 to 15 s each on 16 vCPUs (AMD EPYC).", "r²SCAN single point for the elastic constants, 4 runs (2 atoms): from 1 s (6×6×6 k-mesh) to 1 s (9×9×9 k-mesh) on 4 vCPUs (AMD EPYC), summing to 4 s.", "Together these used 7.1 vCPU-minutes."]}}